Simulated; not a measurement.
{"formula": "CaP", "space_group": "P-6m2", "property": "Pockels effect", "method": {"name": "r²SCAN perturbation theory for χ⁽²⁾, the Raman tensors, the Born charges and the vibrations at Γ, in a clamped cell at 0 K and at low optical frequency", "program": "The DFT code, with our own scripts for combining those by Veithen, Gonze and Ghosez's formula", "known_error": "In our tests on three crystals whose gaps in r²SCAN are under 1.5 eV, CdSe's r was 0.9 times the measured one, GaAs's 1.4 times, and CuCl's had the wrong sign."}, "notes": ["r is in Voigt's notation, with x along a and z along c. Symmetry gives the entries that aren't listed, and all change sign in the inverted crystal.", "Each largest value is over all polarisations of the light and directions of the field. The field's sense, which isn't given, is the one that makes r positive, and its parts' signs follow that.", "A field E changes the refractive index n by −n³rE/2."], "structure": {"cell": {"a": 4.469, "c": 5.609}, "sites": [["Ca", "1a", 0, 0, 0], ["Ca", "1d", "1/3", "2/3", 0.5], ["P", "2i", "2/3", "1/3", 0.2093]], "relaxed_in": "r²SCAN", "starting_structure": "a calculated one from the Alexandria database"}, "values": {"largest_r_pm_per_V": 1.22, "largest_n3r_pm_per_V": 17.6, "largest_n3r_over_the_permittivity_along_the_field_pm_per_V": 1.74, "of_the_largest_r": {"light_polarised": "along a", "field": "at θ = 90° from z and φ = 90° from x", "electrons_part_pm_per_V": 1.1, "ions_part_pm_per_V": 0.11, "clamped_permittivity_along_the_field": 10.1, "vibrations_that_give_most": [{"frequency_cm-1": 291, "part_pm_per_V": 0.09, "kinetic_energy": "55% on Ca and 45% on P"}, {"frequency_cm-1": 176, "part_pm_per_V": 0.02, "kinetic_energy": "89% on Ca and 11% on P"}]}, "r_pm_per_V": {"r22": 1.22}, "electrons_parts_pm_per_V": {"r22": 1.1}, "ions_parts_pm_per_V": {"r22": 0.11}, "refractive_indices_for_light_polarised": {"across c": 2.438, "along c": 3.27}}, "ground_state": {"method": "r²SCAN", "program": "dft", "energy_above_hull_meV_per_atom": 42, "magnetic_order": "none"}, "notes_on_the_results": {"notes": ["The electrons' response keeps r²SCAN's own gap, which is about 0.6 eV on its k-mesh, though a mesh can miss the band edges. The cell is clamped, as above its acoustic resonances, so the part that a piezoelectric strain adds is left out.", "The product n³r is largest for about the same light and field as r.", "The ratio of n³r to the clamped permittivity along the field is largest for about the same light and field as r.", "The remaining notes are on the crystal's structure and ground state.", "The crystal lies 42 meV per atom above another structure of this formula, one from the Materials Project in space group P-62m.", "At its size, the gap in r²SCAN is typically 20 to 40% too narrow, by our tests, and can be under half the real one."]}, "run_times": {"this_property": ["r²SCAN DFPT Raman tensors and χ⁽²⁾ with their ground state (4 atoms, 100 k-points, 1,440-point k-mesh for the density and further k-points of its own for the field's response): 2.4 min on 16 vCPUs (Intel Xeon).", "r²SCAN DFPT Γ-point phonons, permittivity and Born charges with their ground state (4 atoms, 180 k-points, 800-point k-mesh for the density and further k-points of its own for the field's response): 69 s on 4 vCPUs (Intel Xeon).", "Together these used 43 vCPU-minutes."]}}